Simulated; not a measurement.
{"material": "amorphous SiO₂/largely crystalline HfO₂ with an oxide layer of 75% Sn and 25% Ge", "family": "dipole layers between amorphous silica and largely crystalline hafnia", "design": {"dopant": "Sn", "codopant": "Ge", "share": 25}, "added_cations_1e14_per_cm2": {"Ge": 1.81, "Sn": 5.44}, "method": "Learned potentials made this structure. NEP89 quenched the two films, and PET-MAD relaxed them, and then, with every mass set to 25 u, melted the middle of the stack at 5000 K, held it at 3200 K for 4.5 ps, cooled it to 1400 K in 9 ps and then to 100 K, and relaxed it. r²SCAN at 500 eV (PAW, Γ point, dipole correction) then relaxed it for up to 12 steps, towards 0.12 eV/Å. Atoms tagged 0 stayed where the potentials put them, and those tagged 2 moved as one body. The undoped stacks' and crystalline oxides' values were calculated beforehand in the DFT code, with the same PAW files. A threshold shift is the vacuum step of a blank, which is the same stack with a layer of HfO₂, less this stack's.", "check_against_measurements": "This method missed its check: for six elements, differences between mean shifts were 0.32 V off, where 0.25 was allowed and predicting no change gives 0.44. That supports a large change's direction, and not its size. The other quantities are unchecked. No measured shift was compared for Ge. No measured shift was compared for Sn.", "limits": "There is no silicon channel, gate metal or fixed charge, and the layer was put at the interface by hand. The potentials have no explicit long-range electrostatics. PET-MAD's energies favour large dipoles more than r²SCAN's do, so it probably exaggerates differences between layers. The slab's free faces can set its gap. The melt's height is fixed by an assumed volume for each oxide, which the added thickness mostly repeats.", "note": "This is one small glass. Its step scatters from glass to glass by 0.6 to 1.2 V, depending on the layer, so only the mean of many is a prediction. A state's shares are as the DFT code divides it among the atoms, and another division would give other shares.", "zero_of_the_shifts": "The blank only adds HfO₂ to HfO₂, which should shift nothing, yet its vacuum step lies 0.26 ± 0.05 V from that of the stack with no layer, for an unknown cause. So the zero of these shifts is unsure by about that much, and those from the blank were mostly more negative than the measured ones.", "threshold_shift_of_all_cells_V": {"mean": 0.03, "standard_error": 0.074, "cells": 123, "mean_from_the_stack_with_no_layer": 0.295}, "r2SCAN": {"vacuum_step_hafnia_less_silica_eV": -1.132, "slab_gap_eV": 2.193, "highest_filled_state_shares": {"O": 0.94, "Si": 0.0, "Hf": 0.06, "Sn": 0.0, "Ge": 0.0}, "lowest_empty_state_shares": {"O": 0.58, "Si": 0.02, "Hf": 0.04, "Sn": 0.35, "Ge": 0.02}, "threshold_shift_V": -0.495, "largest_force_left_eV_per_angstrom": 0.105, "dopants": {"Ge": {"effective_coordination_number": 4.4, "oxygen_bond_angstrom": 1.783, "share_of_its_oxygens_on_Si": 0.22, "share_of_its_oxygens_on_Hf": 0.56}, "Sn": {"effective_coordination_number": 4.7, "oxygen_bond_angstrom": 2.0, "share_of_its_oxygens_on_Si": 0.32, "share_of_its_oxygens_on_Hf": 0.45}}, "Si_O_Si_bridges": 41, "oxygens_on_one_Si": 14, "O_O_bonds": 0}, "structure_from_the_learned_potentials": {"cell_angstrom": [10.5, 10.5, 29.0], "elements": "O O O Si O Si Si Si O O O O O O Si O Si Si O O O O O O Si O Si O O Si Si Si O Si O O O Si Si O O O O O O O O Si O O O Si O Si O O O O O O Si O Si O Si O Si O Si O Si O O O O O O O Hf O O O O O O Hf Hf Hf O Hf O Hf O O Hf O O O O O O O O O O Hf O O Hf O O O O Hf O Hf Hf O O O O Hf O Hf O O Hf O O O Hf Hf O O Hf Hf Hf Hf O Hf Hf O O Hf Sn Sn O O O Sn Sn O O O O Ge O O O O O O Sn O O Sn O Ge", "tags": "101000111111111001111000110001010101111100111011101011100000001001110000112112112122122211111222121211211222112211112222212112211111212222212221111111111111111111111111", "positions_angstrom": [[8.676, 7.243, 12.496], [4.009, 0.845, 5.655], [2.669, 0.828, 16.395], [4.506, 9.771, 5.77], [3.148, 3.468, 6.122], [2.521, 4.906, 6.719], [3.631, 4.993, 9.654], [8.983, 3.018, 9.212], [4.775, 10.15, 12.035], [10.113, 5.692, 10.938], [9.002, 4.156, 12.731], [1.329, 7.658, 12.109], [2.789, 6.006, 10.61], [6.142, 10.459, 17.749], [1.411, 1.86, 16.439], [4.399, 2.02, 8.015], [7.486, 9.611, 5.962], [4.094, 2.094, 9.635], [2.088, 10.395, 12.35], [3.221, 0.823, 10.156], [7.242, 1.865, 12.416], [7.993, 0.663, 5.82], [10.472, 0.589, 6.205], [8.596, 8.468, 5.547], [5.95, 9.326, 11.258], [7.653, 6.325, 10.184], [9.773, 7.464, 6.103], [3.448, 8.718, 5.059], [9.188, 4.302, 8.232], [3.325, 10.198, 11.305], [3.411, 1.947, 6.718], [8.978, 6.875, 10.963], [0.634, 7.739, 5.214], [10.213, 4.216, 11.657], [2.069, 1.305, 7.376], [3.256, 8.697, 10.689], [9.07, 6.297, 15.048], [7.026, 1.734, 14.021], [1.85, 4.037, 14.076], [7.637, 3.169, 10.086], [2.666, 6.396, 6.011], [0.243, 10.16, 8.6], [9.455, 8.251, 10.176], [3.272, 3.457, 9.994], [0.997, 4.014, 12.678], [9.349, 5.873, 6.03], [5.886, 9.816, 9.706], [2.185, 7.491, 10.719], [1.341, 7.781, 9.407], [8.902, 1.745, 8.098], [3.368, 3.821, 13.7], [9.834, 4.478, 6.744], [5.187, 5.31, 9.975], [6.613, 2.886, 11.313], [10.14, 3.121, 10.414], [1.863, 9.152, 6.899], [10.144, 7.732, 7.68], [6.03, 9.548, 5.189], [9.42, 3.087, 5.939], [0.948, 4.583, 6.893], [9.185, 1.55, 6.498], [3.348, 5.159, 8.076], [6.076, 6.654, 10.082], [7.209, 9.273, 7.524], [2.166, 7.961, 5.785], [6.121, 4.187, 12.168], [0.007, 8.565, 8.986], [5.413, 2.13, 10.538], [1.078, 0.036, 7.26], [4.611, 9.432, 7.368], [5.838, 8.989, 8.322], [5.655, 7.423, 8.711], [3.206, 0.762, 19.993], [3.183, 4.114, 20.133], [1.709, 4.231, 23.889], [1.345, 2.871, 15.146], [5.803, 7.79, 19.899], [4.148, 0.722, 23.939], [9.787, 0.644, 18.664], [9.053, 2.354, 18.187], [1.744, 2.484, 21.932], [8.393, 7.784, 20.089], [1.708, 0.731, 23.885], [6.961, 7.725, 23.89], [0.684, 0.867, 20.203], [5.586, 4.225, 22.416], [0.338, 4.228, 22.413], [8.254, 5.974, 23.513], [0.675, 4.116, 20.147], [7.232, 6.064, 19.75], [0.918, 9.48, 18.462], [1.947, 5.889, 19.803], [1.697, 5.527, 14.836], [4.151, 4.224, 23.94], [5.586, 0.723, 22.416], [9.399, 0.727, 23.941], [6.875, 4.896, 15.161], [1.746, 9.476, 21.931], [7.446, 8.358, 15.113], [9.402, 4.226, 23.939], [0.63, 7.659, 20.264], [5.88, 4.464, 20.308], [9.717, 2.479, 22.123], [8.396, 6.611, 17.796], [3.414, 5.69, 18.304], [8.252, 9.474, 23.515], [9.722, 9.479, 22.126], [4.469, 2.474, 22.126], [7.309, 9.583, 19.774], [4.397, 9.44, 14.899], [6.996, 5.976, 21.93], [9.72, 5.976, 22.12], [2.897, 7.749, 16.781], [4.725, 4.184, 18.809], [3.11, 7.613, 19.94], [9.846, 7.851, 18.631], [8.251, 2.476, 23.516], [4.471, 9.473, 22.123], [6.997, 9.47, 21.932], [6.96, 4.228, 23.886], [1.71, 7.724, 23.883], [9.928, 4.038, 18.451], [1.747, 5.972, 21.927], [8.766, 4.231, 14.665], [0.113, 8.109, 16.586], [4.471, 5.974, 22.123], [0.335, 0.729, 22.416], [3.745, 9.553, 18.357], [5.649, 7.806, 16.686], [8.618, 4.741, 19.659], [2.234, 9.433, 19.954], [2.085, 2.434, 19.882], [9.402, 7.724, 23.936], [5.74, 0.393, 20.208], [0.338, 7.725, 22.411], [5.589, 7.723, 22.416], [3.002, 5.973, 23.512], [3.001, 2.475, 23.514], [4.151, 7.723, 23.94], [4.469, 7.434, 18.356], [3.002, 9.472, 23.514], [6.994, 2.474, 21.933], [6.958, 0.724, 23.886], [1.744, 9.526, 16.569], [3.674, 7.607, 14.957], [0.307, 6.215, 16.088], [1.358, 2.683, 17.912], [8.254, 2.376, 14.847], [1.88, 8.616, 14.593], [5.237, 4.308, 13.92], [6.062, 9.701, 15.896], [10.09, 9.728, 13.512], [9.945, 4.361, 16.39], [0.583, 5.995, 18.195], [0.254, 0.688, 16.584], [4.701, 0.582, 18.801], [8.707, 9.478, 18.143], [8.559, 0.467, 20.194], [5.647, 2.435, 14.495], [4.459, 2.274, 18.305], [7.072, 0.152, 14.431], [7.373, 9.68, 11.876], [8.293, 8.941, 13.408], [4.821, 6.267, 14.226], [5.729, 7.693, 11.302], [7.273, 6.622, 16.171], [5.955, 5.708, 18.056], [1.137, 9.119, 13.065]]}, "structure_after_r2SCAN": {"cell_angstrom": [10.5, 10.5, 29.0], "elements": "O O O Si O Si Si Si O O O O O O Si O Si Si O O O O O O Si O Si O O Si Si Si O Si O O O Si Si O O O O O O O O Si O O O Si O Si O O O O O O Si O Si O Si O Si O Si O Si O O O O O O O Hf O O O O O O Hf Hf Hf O Hf O Hf O O Hf O O O O O O O O O O Hf O O Hf O O O O Hf O Hf Hf O O O O Hf O Hf O O Hf O O O Hf Hf O O Hf Hf Hf Hf O Hf Hf O O Hf Sn Sn O O O Sn Sn O O O O Ge O O O O O O Sn O O Sn O Ge", "tags": "101000111111111001111000110001010101111100111011101011100000001001110000112112112122122211111222121211211222112211112222212112211111212222212221111111111111111111111111", "positions_angstrom": [[8.735, 7.113, 12.441], [4.009, 0.845, 5.655], [2.727, 0.569, 16.15], [4.506, 9.771, 5.77], [3.148, 3.468, 6.122], [2.521, 4.906, 6.719], [3.692, 4.976, 9.636], [9.032, 2.994, 9.178], [4.865, 10.138, 12.023], [10.161, 5.585, 10.864], [9.12, 3.944, 12.625], [1.337, 7.621, 11.976], [2.856, 6.004, 10.575], [6.195, 10.235, 17.554], [1.465, 1.595, 16.22], [4.399, 2.02, 8.015], [7.486, 9.611, 5.962], [4.123, 2.077, 9.629], [2.159, 10.357, 12.344], [3.262, 0.809, 10.166], [7.287, 1.723, 12.341], [7.993, 0.663, 5.82], [10.472, 0.589, 6.205], [8.596, 8.468, 5.547], [6.017, 9.293, 11.231], [7.709, 6.306, 10.105], [9.773, 7.464, 6.103], [3.448, 8.718, 5.059], [9.188, 4.302, 8.232], [3.406, 10.184, 11.309], [3.411, 1.947, 6.718], [9.049, 6.788, 10.901], [0.634, 7.739, 5.214], [10.312, 4.101, 11.546], [2.069, 1.305, 7.376], [3.336, 8.682, 10.69], [9.125, 6.037, 14.91], [7.067, 1.53, 13.936], [1.932, 3.813, 13.921], [7.717, 3.141, 10.08], [2.666, 6.396, 6.011], [0.243, 10.16, 8.6], [9.565, 8.183, 10.183], [3.329, 3.449, 10.007], [1.123, 3.88, 12.508], [9.349, 5.873, 6.03], [5.901, 9.813, 9.696], [2.257, 7.488, 10.633], [1.45, 7.811, 9.307], [8.902, 1.745, 8.098], [3.452, 3.56, 13.576], [9.834, 4.478, 6.744], [5.252, 5.279, 9.947], [6.687, 2.784, 11.262], [10.246, 3.027, 10.3], [1.863, 9.152, 6.899], [10.144, 7.732, 7.68], [6.03, 9.548, 5.189], [9.42, 3.087, 5.939], [0.948, 4.583, 6.893], [9.185, 1.55, 6.498], [3.348, 5.159, 8.076], [6.128, 6.632, 10.051], [7.209, 9.273, 7.524], [2.166, 7.961, 5.785], [6.215, 4.08, 12.119], [0.064, 8.555, 8.969], [5.476, 2.077, 10.474], [1.078, 0.036, 7.26], [4.611, 9.432, 7.368], [5.838, 8.989, 8.322], [5.655, 7.423, 8.711], [3.282, 0.452, 19.836], [3.268, 3.835, 19.911], [1.788, 3.932, 23.666], [1.392, 2.622, 14.938], [5.877, 7.501, 19.685], [4.226, 0.423, 23.716], [9.844, 0.362, 18.458], [9.116, 2.074, 17.985], [1.823, 2.185, 21.709], [8.474, 7.498, 19.897], [1.786, 0.432, 23.662], [7.039, 7.426, 23.667], [0.761, 0.592, 19.975], [5.664, 3.926, 22.193], [0.416, 3.928, 22.19], [8.332, 5.675, 23.29], [0.763, 3.819, 19.931], [7.302, 5.775, 19.544], [0.957, 9.203, 18.272], [2.027, 5.596, 19.592], [1.798, 5.291, 14.701], [4.229, 3.925, 23.717], [5.664, 0.424, 22.194], [9.477, 0.428, 23.718], [6.924, 4.658, 15.041], [1.825, 9.176, 21.708], [7.559, 8.144, 14.993], [9.48, 3.927, 23.716], [0.707, 7.364, 20.05], [5.944, 4.183, 20.072], [9.796, 2.18, 21.9], [8.461, 6.34, 17.608], [3.485, 5.409, 18.09], [8.33, 9.174, 23.292], [9.8, 9.18, 21.903], [4.547, 2.174, 21.903], [7.383, 9.29, 19.575], [4.519, 9.165, 14.685], [7.074, 5.677, 21.707], [9.798, 5.677, 21.897], [2.968, 7.476, 16.585], [4.802, 3.899, 18.577], [3.176, 7.331, 19.72], [9.909, 7.576, 18.437], [8.329, 2.177, 23.293], [4.549, 9.174, 21.9], [7.075, 9.171, 21.709], [7.039, 3.929, 23.663], [1.788, 7.425, 23.66], [10.009, 3.743, 18.263], [1.825, 5.673, 21.704], [8.824, 3.981, 14.541], [0.187, 7.844, 16.383], [4.549, 5.674, 21.9], [0.413, 0.43, 22.193], [3.788, 9.284, 18.136], [5.735, 7.566, 16.526], [8.702, 4.474, 19.454], [2.291, 9.146, 19.749], [2.194, 2.143, 19.666], [9.48, 7.425, 23.713], [5.814, 0.101, 20.002], [0.416, 7.426, 22.188], [5.667, 7.424, 22.193], [3.08, 5.674, 23.289], [3.079, 2.176, 23.292], [4.229, 7.424, 23.717], [4.528, 7.149, 18.159], [3.08, 9.173, 23.291], [7.072, 2.175, 21.71], [7.036, 0.425, 23.663], [1.818, 9.276, 16.409], [3.717, 7.378, 14.763], [0.372, 5.955, 15.916], [1.427, 2.402, 17.696], [8.29, 2.145, 14.781], [1.958, 8.433, 14.437], [5.297, 4.083, 13.837], [6.135, 9.444, 15.738], [10.149, 9.639, 13.44], [10.039, 4.088, 16.209], [0.659, 5.718, 17.992], [0.317, 0.417, 16.371], [4.752, 0.295, 18.617], [8.756, 9.194, 17.929], [8.629, 0.176, 19.986], [5.69, 2.212, 14.428], [4.444, 1.981, 18.138], [7.126, -0.06, 14.304], [7.484, 9.593, 11.771], [8.372, 8.827, 13.308], [4.857, 6.027, 14.075], [5.791, 7.659, 11.287], [7.338, 6.386, 15.999], [6.025, 5.433, 17.828], [1.19, 9.051, 12.965]]}, "run_times": ["melt and quench of 2 cells with the learned potential PET-MAD, 64 runs (168 atoms): 3,478 to 8,667 s each on 4 vCPUs (AMD EPYC).", "r²SCAN relaxation, 128 runs (168 atoms): 98 to 833 s each on 16 vCPUs (AMD EPYC, Intel Xeon).", "HSE06 single point, 4 runs (168 atoms): 520 to 907 s each on 16 vCPUs (AMD EPYC, Intel Xeon)."]}